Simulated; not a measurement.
{"formula": "Na7O2(PO4)", "space_group": "Ibam", "property": "relaxed structure and formation energy", "method": {"name": "r²SCAN", "program": "dft", "known_error": "On oxides and halides in our tests, it missed measured formation enthalpies by 0.07 eV per atom and volumes by 1% on average. Its competing phases and elements may have used any of our builds. Put on one zero, their energies agreed within 0.13 meV per atom in nine of ten, but about one magnetic run in fifty ended in another state."}, "notes": ["A learned potential took the relaxation's first steps, and DFT finished it. No distortion of lower symmetry was looked for, except any that an order of spins or orbitals brings, so the crystal may be unstable against one.", "The hull is built from a list of measured and predicted phases of these elements, in the same method. Most of those were relaxed by a learned potential and then loosely by DFT, which in a few left the potential's cell as it was.", "A label such as Na1 counts that element's sites, in the structure's order.", "The formation energy is relative to bcc Na, black P (measured enthalpies usually start from red P or else from white P, which lies higher) and O₂ molecules.", "Our list of phases has no other structure of this formula, so none was compared.", "The gap in r²SCAN is typically 20 to 30% too narrow, by our tests."], "values": {"formation_energy_eV_per_atom": -1.893, "energy_above_hull_meV_per_atom": 43, "cohesive_energy_eV_per_atom": 3.89, "band_gap_eV": 2.04, "gap_is_direct": false, "least_direct_gap_eV": 2.15, "density_g_per_cm3": 2.48, "volume_Å3_per_atom": 13.74, "magnetic_order": "none", "dimensions_of_bonding": 3, "is_polar": false, "nearest_neighbours_Å": {"P–O": 1.55, "Na–O": 2.23}, "neighbours": {"Na1": "4 O at 2.42 Å [NaO₄, with angles of 62, 135 and 139°]", "Na2": "4 O (1 at 2.23, 1 at 2.29 and 2 at 2.35 Å) [NaO₄, with angles of 98, 106, 109 and 134°]", "Na3": "5 O (4 at 2.25 to 2.46 and 1 at 2.93 Å) and 2 Na at 2.76 and 2.89 Å [1 more O at 3.47 Å]", "P": "4 O at 1.55 Å", "O1": "6 Na at 2.23 to 2.29 Å", "O2": "1 P at 1.55 Å and 5 Na (4 at 2.35 to 2.46 and 1 at 2.93 Å)"}, "shortest_distances_of_other_pairs_Å": {"Na–Na": 2.73, "Na–P": 2.98}, "lowest_mixture_of_other_formulas": [{"formula": "Na3PO4", "space_group": "P-42_1c", "share_of_atoms": 0.571, "formation_energy_eV_per_atom": -2.371, "structure_is_from": "the Materials Project"}, {"formula": "Na2O", "space_group": "Fm-3m", "share_of_atoms": 0.429, "formation_energy_eV_per_atom": -1.356, "structure_is_from": "the Materials Project"}], "energy_above_that_mixture_meV_per_atom": 43}, "structure": {"cell": {"a": 5.963, "b": 10.692, "c": 12.071}, "sites": [["Na", "4a", 0, 0, 0.25], ["Na", "8j", 0.2195, 0.0366, 0], ["Na", "16k", 0.137, 0.2696, 0.1145], ["P", "4b", 0.5, 0, 0.25], ["O", "8j", 0.0941, 0.8399, 0], ["O", "16k", 0.1527, 0.4139, 0.3208]], "relaxed_in": "r²SCAN", "before_relaxation": {"source": "a calculated one from the Alexandria database", "space_group": "Ibam", "cell": {"a": 6.045, "b": 10.881, "c": 12.317}, "sites": [["Na", "4a", 0, 0, 0.25], ["Na", "8j", 0.2191, 0.0353, 0], ["Na", "16k", 0.1381, 0.2701, 0.1135], ["P", "4b", 0.5, 0, 0.25], ["O", "8j", 0.0921, 0.8396, 0], ["O", "16k", 0.1519, 0.4149, 0.3205]]}}, "notes_on_the_results": {"notes": ["Through its 4 O, Na1 shares edges with 2 P, and corners with 16 Na (Na–O–Na 86 to 163°). Through its 4 O, Na2 shares edges with 3 Na, and corners with 12 Na (Na–O–Na 88 to 155°) and 2 P. Through its 5 O, Na3 shares edges with 6 Na and 1 P, and corners with 10 Na (Na–O–Na 86 to 163°) and 1 P. Through its 4 O, P shares edges with 6 Na, and corners with 8 Na.", "No moments survive from a start with parallel spins.", "The band gap is indirect, from a point near k = (0.59, 0, 0) to Γ. The least direct gap lies at Γ. Here k is in the reciprocal axes of the conventional cell."]}, "run_times": {"relaxation_and_ground_state": ["The learned potential PET-MAD, first guess at the structure, which DFT may not use (28 atoms): 15 s on 4 vCPUs (AMD EPYC).", "r²SCAN single point (28 atoms, 32 k-points, spin-polarised): 43 s on 4 vCPUs (Intel Xeon).", "r²SCAN single point (28 atoms, 135 k-points): 11 s on 16 vCPUs (Intel Xeon).", "r²SCAN relaxation (28 atoms, 32 k-points, 4 steps): 13 s on 16 vCPUs (Intel Xeon).", "r²SCAN single point with band energies (28 atoms, 32 k-points, bands at 49 k-points): 18 s on 16 vCPUs (Intel Xeon).", "r²SCAN single point with band energies (28 atoms, 32 k-points, bands at 12 k-points): 27 s on 4 vCPUs (Intel Xeon).", "Together these used 17 vCPU-minutes."]}}